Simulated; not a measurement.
{"formula": "BaPt4Ge4", "space_group": "I4/m", "property": "optical response and colour of a metal", "method": {"name": "r²SCAN", "program": "dft", "known_error": "In our tests on 21 metals, its reflectance near 633 nm missed the measured one by 4 percentage points in the median, but by 19 to 28 in copper, TiN and AuAl₂, and in an earlier test by 38 in VN."}, "notes": ["The spectrum is that of independent particles, without local fields or spin–orbit coupling. The free electrons' damping isn't calculated, but taken as 0.1 eV. The transitions between bands are smeared by 0.1 eV, and their lifetimes, which would smooth peaks and dips, are left out.", "A reflectance is a flat surface's at normal incidence, and the colour is that of its mirror reflection in daylight. They and ε are means over polarisations. The film is free-standing and has that mean ε, and the sunlight is AM1.5G. The sphere is far smaller than the wavelength, and a value for a range is a mean over photon energy. The dip is the lowest clear local minimum from 390 to 750 nm, and its place is only rough.", "The lowest plasmon is taken as the first energy at which ε₁ rises through zero with an ε₂ under 2, or under 5 if that zero is sharp. The strongest peak of energy loss can lie far higher. Over 8 eV ε₁ often grazes zero, so the plasmon can be many eV wide, and another zero could have counted. Its energy hasn't been tested against measurement."], "structure": {"cell": {"a": 8.743, "c": 4.762}, "sites": [["Ba", "2a", 0, 0, 0], ["Pt", "8h", 0.1899, 0.3385, 0], ["Ge", "8h", 0.127, 0.614, 0]], "relaxed_in": "r²SCAN", "starting_structure": "a calculated one, made by putting other elements into a structure from the Materials Project or the Crystallography Open Database and relaxing it with the learned potential PET-OMat"}, "values": {"unscreened_plasma_energy_of_free_electrons_eV": 2.64, "least_unscreened_plasma_energy_over_polarisations_eV": 2.52, "polarisation_of_plasmon_and_onset": "along c", "lowest_plasmon_eV": 12.9, "interband_onset_eV": null, "reflectance_percent": {"450 nm": 50, "550 nm": 50, "633 nm": 46, "650 nm": 46}, "permittivity_at_633_nm": {"ε1": 12, "ε2": 17}, "dip_in_reflectance": {"wavelength_nm": 740, "reflectance_percent": 45}, "interband_ε2": {"0.5 eV": 31, "0.75 eV": 26, "1 eV": 20, "1.25 eV": 15, "1.5 eV": 16, "2 eV": 18, "3 eV": 14, "5 eV": 8.5}, "colour_CIELAB": {"L*": 76, "a*": -3, "b*": -1, "C*": 3}, "sunlight_absorbed_by_an_opaque_piece_percent": 51, "daylight_through_a_10_nm_film_percent": 21, "width_of_hyperbolic_range_eV": 0.0, "absorption_of_a_small_sphere_in_water_um2_per_um3": {"400 to 700 nm": 12, "700 to 1350 nm": 5.1}, "mean_interband_ε2_from_800_to_2500_nm": 21}, "ground_state": {"method": "r²SCAN", "program": "dft", "energy_above_hull_meV_per_atom": 23, "magnetic_order": "none"}, "notes_on_the_results": {"notes": ["The free electrons' plasma energy is 2.64 eV (2.5 across c and 2.9 along c). The plasmon is given for light polarised along c, where the crystal conducts best. That polarisation's ε₁ first rises through zero at 1.15 eV, but with an ε₂ of 21 that is too damped to count as a plasmon. The lowest zero that is sharp, or has little loss, is the plasmon at 12.90 eV.", "Up to 8 eV, the mean ε₂ of the transitions between bands has a local peak of 22 at 2.3 eV. For light polarised along c, the ε₂ of the transitions between bands is already over 1 at 0.3 eV, the lowest energy that is looked at, so no onset is given. A clear window, in which it stays under 1 just above the plasmon, is looked for only where the plasmon lies under 5 eV.", "The absorption of a small sphere of it in water has no strong, clear peak between 0.5 and 5 eV, but rises to 54 μm² per μm³ by 5 eV. The sphere's plasmon needs ε₁ near −3.5 and a small ε₂.", "From 6.16 eV to 7.35 eV, ε₁ is negative for one polarisation and positive for another, and that is the widest of several such stretches. But to count as hyperbolic it has to be larger in size than ε₂ in both, and no such range is 0.05 eV wide. Within that stretch it comes nearest at 7.00 eV, where ε is 0.72 + 6.0i across c and −2.5 + 5.1i along c.", "The remaining notes are on the crystal's structure and ground state.", "The crystal's relaxation began in space group I4 with 9 atoms in the primitive cell, and ended within 0.03 Å of the higher symmetry of space group I4/m."]}, "run_times": {"this_property": ["r²SCAN single point with independent-particle optics (9 atoms, 320 k-points, 78 empty bands, k·p interpolation between the k-points): 33 min on 16 vCPUs (AMD EPYC)."]}}